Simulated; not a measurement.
{"formula": "GeNb2O6", "space_group": "C2/c", "property": "infrared spectrum", "method": {"name": "r²SCAN, from the harmonic vibrations at Γ and the Born charges", "program": "dft", "known_error": "In our tests of r²SCAN on 200 measured infrared and Raman lines of 41 crystals, half of the frequencies were within 1.6% and nine in ten within 7%, soft ones worst, but no intensity was compared with a measurement."}, "notes": ["By symmetry, the optical modes are 13Ag + 14Bg, seen in Raman spectra alone; and 12Au + 12Bu, seen in infrared spectra alone.", "Only a few kinds of bond are examined in naming a mode's motion, so it may also stretch others.", "The lines are at their harmonic, transverse frequencies, and a negative one is imaginary. Stability away from Γ wasn't calculated. Intensities are areas, averaged over directions and for a mole of the formula as it's written. A relative one has the largest as 100, and is null where symmetry forbids the line. Brackets give the direction of the field that is absorbed. Only the main shares of the kinetic energy are given.", "The remaining notes are on the crystal's structure and ground state.", "The gap in r²SCAN is typically 20 to 30% too narrow, by our tests."], "caution": "Some of these results are doubtful; see the notes after them.", "values": {"infrared_active_lines": 24, "strongest_line_cm-1": null, "as_calculated_for_the_unstable_structure": {"strongest_line_cm-1": 475, "its_intensity_km_per_mol": 3341, "total_intensity_km_per_mol": 18038, "highest_polar_longitudinal_frequency_cm-1": 928, "lines": [{"frequency_cm-1": -116, "symmetry": "Bu (⊥ b)", "relative_intensity": 57, "raman_active": false, "kinetic_energy": "Ge 58%, O 41%"}, {"frequency_cm-1": -58, "symmetry": "Bg", "relative_intensity": null, "raman_active": true, "kinetic_energy": "Ge 86%"}, {"frequency_cm-1": 99, "symmetry": "Bu (⊥ b)", "relative_intensity": 14, "raman_active": false, "kinetic_energy": "Ge 50%, O 29%, Nb 22%"}, {"frequency_cm-1": 105, "symmetry": "Ag", "relative_intensity": null, "raman_active": true, "kinetic_energy": "Nb 69%, O 30%"}, {"frequency_cm-1": 117, "symmetry": "Bg", "relative_intensity": null, "raman_active": true, "kinetic_energy": "Ge 48%, Nb 39%"}, {"frequency_cm-1": 129, "symmetry": "Bg", "relative_intensity": null, "raman_active": true, "kinetic_energy": "Nb 84%"}, {"frequency_cm-1": 139, "symmetry": "Au (∥ b)", "relative_intensity": 0, "raman_active": false, "kinetic_energy": "Ge 52%, Nb 34%"}, {"frequency_cm-1": 145, "symmetry": "Ag", "relative_intensity": null, "raman_active": true, "kinetic_energy": "O 56%, Nb 25%, Ge 19%"}, {"frequency_cm-1": 177, "symmetry": "Au (∥ b)", "relative_intensity": 0, "raman_active": false, "kinetic_energy": "Nb 66%, O 30%"}, {"frequency_cm-1": 178, "symmetry": "Ag", "relative_intensity": null, "raman_active": true, "kinetic_energy": "Nb 40%, O 30%, Ge 29%"}, {"frequency_cm-1": 187, "symmetry": "Bg", "relative_intensity": null, "raman_active": true, "kinetic_energy": "O 63%, Nb 26%"}, {"frequency_cm-1": 188, "symmetry": "Bu (⊥ b)", "relative_intensity": 3, "raman_active": false, "kinetic_energy": "O 90%"}, {"frequency_cm-1": 197, "symmetry": "Au (∥ b)", "relative_intensity": 69, "raman_active": false, "kinetic_energy": "O 75%, Nb 25%"}, {"frequency_cm-1": 216, "symmetry": "Ag", "relative_intensity": null, "raman_active": true, "kinetic_energy": "Nb 40%, O 38%, Ge 22%"}, {"frequency_cm-1": 222, "symmetry": "Bu (⊥ b)", "relative_intensity": 14, "raman_active": false, "kinetic_energy": "O 79%"}, {"frequency_cm-1": 231, "symmetry": "Bg", "relative_intensity": null, "raman_active": true, "kinetic_energy": "O 75%"}, {"frequency_cm-1": 236, "symmetry": "Ag", "relative_intensity": null, "raman_active": true, "kinetic_energy": "O 85%"}, {"frequency_cm-1": 254, "symmetry": "Ag", "relative_intensity": null, "raman_active": true, "kinetic_energy": "Nb 46%, O 42%"}, {"frequency_cm-1": 257, "symmetry": "Bu (⊥ b)", "relative_intensity": 19, "raman_active": false, "kinetic_energy": "O 67%, Nb 27%"}, {"frequency_cm-1": 258, "symmetry": "Bg", "relative_intensity": null, "raman_active": true, "kinetic_energy": "O 67%, Nb 26%"}, {"frequency_cm-1": 263, "symmetry": "Bg", "relative_intensity": null, "raman_active": true, "kinetic_energy": "O 58%, Nb 40%"}, {"frequency_cm-1": 274, "symmetry": "Au (∥ b)", "relative_intensity": 18, "raman_active": false, "kinetic_energy": "O 63%, Nb 36%"}, {"frequency_cm-1": 274, "symmetry": "Bu (⊥ b)", "relative_intensity": 39, "raman_active": false, "kinetic_energy": "O 78%, Nb 15%"}, {"frequency_cm-1": 302, "symmetry": "Ag", "relative_intensity": null, "raman_active": true, "kinetic_energy": "O 94%"}, {"frequency_cm-1": 312, "symmetry": "Au (∥ b)", "relative_intensity": 0, "raman_active": false, "kinetic_energy": "O 67%, Nb 33%"}, {"frequency_cm-1": 322, "symmetry": "Bu (⊥ b)", "relative_intensity": 6, "raman_active": false, "kinetic_energy": "Nb 50%, O 46%"}, {"frequency_cm-1": 340, "symmetry": "Au (∥ b)", "relative_intensity": 0, "raman_active": false, "kinetic_energy": "O 84%"}, {"frequency_cm-1": 342, "symmetry": "Bg", "relative_intensity": null, "raman_active": true, "kinetic_energy": "O 72%, Ge 19%"}, {"frequency_cm-1": 359, "symmetry": "Bu (⊥ b)", "relative_intensity": 17, "raman_active": false, "kinetic_energy": "O 50%, Nb 33%, Ge 17%"}, {"frequency_cm-1": 361, "symmetry": "Ag", "relative_intensity": null, "raman_active": true, "kinetic_energy": "O 78%"}, {"frequency_cm-1": 382, "symmetry": "Ag", "relative_intensity": null, "raman_active": true, "kinetic_energy": "O 78%, Nb 18%"}, {"frequency_cm-1": 383, "symmetry": "Bg", "relative_intensity": null, "raman_active": true, "kinetic_energy": "O 62%, Nb 38%"}, {"frequency_cm-1": 408, "symmetry": "Au (∥ b)", "relative_intensity": 2, "raman_active": false, "kinetic_energy": "O 87%"}, {"frequency_cm-1": 420, "symmetry": "Bg", "relative_intensity": null, "raman_active": true, "kinetic_energy": "O 99%"}, {"frequency_cm-1": 423, "symmetry": "Ag", "relative_intensity": null, "raman_active": true, "kinetic_energy": "O 98%"}, {"frequency_cm-1": 437, "symmetry": "Au (∥ b)", "relative_intensity": 23, "raman_active": false, "kinetic_energy": "O 95%"}, {"frequency_cm-1": 442, "symmetry": "Bu (⊥ b)", "relative_intensity": 14, "raman_active": false, "kinetic_energy": "O 92%"}, {"frequency_cm-1": 450, "symmetry": "Bg", "relative_intensity": null, "raman_active": true, "kinetic_energy": "O 91%"}, {"frequency_cm-1": 453, "symmetry": "Au (∥ b)", "relative_intensity": 18, "raman_active": false, "kinetic_energy": "O 86%", "motion": "stretches Nb–O"}, {"frequency_cm-1": 468, "symmetry": "Au (∥ b)", "relative_intensity": 19, "raman_active": false, "kinetic_energy": "O 87%", "motion": "stretches Nb–O"}, {"frequency_cm-1": 475, "symmetry": "Bu (⊥ b)", "relative_intensity": 100, "raman_active": false, "kinetic_energy": "O 90%", "motion": "stretches Nb–O"}, {"frequency_cm-1": 552, "symmetry": "Bg", "relative_intensity": null, "raman_active": true, "kinetic_energy": "O 97%", "motion": "stretches Nb–O"}, {"frequency_cm-1": 562, "symmetry": "Ag", "relative_intensity": null, "raman_active": true, "kinetic_energy": "O 95%", "motion": "stretches Nb–O"}, {"frequency_cm-1": 602, "symmetry": "Bg", "relative_intensity": null, "raman_active": true, "kinetic_energy": "O 89%", "motion": "stretches Nb–O"}, {"frequency_cm-1": 622, "symmetry": "Au (∥ b)", "relative_intensity": 26, "raman_active": false, "kinetic_energy": "O 87%", "motion": "stretches Nb–O"}, {"frequency_cm-1": 682, "symmetry": "Ag", "relative_intensity": null, "raman_active": true, "kinetic_energy": "O 87%", "motion": "stretches Nb–O"}, {"frequency_cm-1": 684, "symmetry": "Bu (⊥ b)", "relative_intensity": 66, "raman_active": false, "kinetic_energy": "O 91%", "motion": "stretches Nb–O"}, {"frequency_cm-1": 728, "symmetry": "Bu (⊥ b)", "relative_intensity": 3, "raman_active": false, "kinetic_energy": "O 93%", "motion": "stretches Nb–O"}, {"frequency_cm-1": 793, "symmetry": "Ag", "relative_intensity": null, "raman_active": true, "kinetic_energy": "O 90%", "motion": "stretches Nb–O"}, {"frequency_cm-1": 877, "symmetry": "Au (∥ b)", "relative_intensity": 12, "raman_active": false, "kinetic_energy": "O 98%", "motion": "stretches Nb–O"}, {"frequency_cm-1": 908, "symmetry": "Bg", "relative_intensity": null, "raman_active": true, "kinetic_energy": "O 97%", "motion": "stretches Nb–O"}]}}, "structure": {"cell": {"a": 16.8, "b": 4.887, "c": 5.552, "beta": 90.51}, "sites": [["Ge", "4e", 0, 0.1832, 0.25], ["Nb", "8f", 0.1682, 0.2432, 0.6785], ["O", "8f", 0.0685, 0.0801, 0.6006], ["O", "8f", 0.142, 0.4567, 0.9356], ["O", "8f", 0.2183, 0.0633, 0.3496]], "relaxed_in": "r²SCAN", "starting_structure": "a calculated one from the Open Quantum Materials Database"}, "ground_state": {"method": "r²SCAN", "program": "dft", "energy_above_hull_meV_per_atom": 23, "magnetic_order": "none"}, "notes_on_the_results": {"notes": ["No line or strength counts as a value, since the structure is unstable.", "The Born charges, as means over directions and each element's atoms, are 3.18 for Ge, 7.39 for Nb and −2.99 for O. A line's dipole needn't follow from the mean Born charges, since their principal values run from 2.47 to 3.83 for Ge and from −6.16 to −0.92 for O.", "An imaginary frequency means that in r²SCAN the crystal would distort along that vibration. Moving the atoms along the vibration at 116i cm⁻¹ would lower the space group to Cc.", "The remaining notes are on the crystal's structure and ground state.", "Another structure of this formula, one built by analogy with a form of SnNb₂O₆, in space group Cc, lies 6 meV per atom below the crystal."]}, "run_times": {"this_property": ["r²SCAN DFPT Γ-point phonons, permittivity and Born charges with their ground state (18 atoms, 72 k-points, further k-points of its own for the field's response): 50 s on 16 vCPUs (Intel Xeon)."]}}